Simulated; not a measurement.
{"formula": "La2CoRhO6", "space_group": "P2_1/c", "property": "refractive index and optical absorption", "method": {"name": "r²SCAN+U by independent particles, moved to HSE06's gap, without excitons, local fields, phonons or spin–orbit coupling", "program": "dft", "known_error": "Our tests don't cover a spectrum that fails its checks."}, "notes": ["Coordinates of k are in the reciprocal axes of the conventional cell.", "The remaining notes are on the crystal's structure and ground state.", "r²SCAN+U can choose the wrong magnetic order, or give one to a crystal that really has none."], "caution": "Some of these results are doubtful; see the notes after them.", "structure": {"cell": {"a": 5.526, "b": 5.731, "c": 9.567, "beta": 124.93}, "sites": [["La", "4e", 0.2357, 0.0504, 0.7489], ["Co", "2a", 0, 0, 0], ["Rh", "2d", 0.5, 0, 0.5], ["O", "4e", 0.1632, 0.2029, 0.4548], ["O", "4e", 0.2616, 0.7078, 0.4581], ["O", "4e", 0.3345, 0.0224, 0.2534]], "relaxed_in": "r²SCAN+U (U = 2.3 eV on Co)", "starting_structure": "a calculated one from the Alexandria database"}, "values": {"refractive_index_at_589_nm": null, "onset_of_direct_absorption_at_1_per_μm_eV": null}, "ground_state": {"method": "r²SCAN+U", "program": "dft", "energy_above_hull_meV_per_atom": 0, "magnetic_order": "ferromagnetic"}, "notes_on_the_results": {"notes": ["The unshifted direct gap is under 0.15 eV. The dipoles grow as one over that gap, and a shift doesn't shrink them, so the absorption near the edge can be far too high. So none of the figures in these notes is given as a value.", "Optical spectrum by independent particles, in the DFT code with r²SCAN+U, without excitons, local fields, phonons or spin–orbit coupling. Every transition is moved up by 1.22 eV, which makes the least direct gap 1.29 eV, as in HSE06. The band gap in HSE06 is 1.08 eV, and without phonons nothing is absorbed between the two.", "The transition across r²SCAN+U's least direct gap, at the zone-boundary point k = (0.5, 0, 0), is forbidden or nearly so: its Kane energy 2|p|²/m is under 0.01 eV. No transition at that point up to 3.0 eV higher has a mean Kane energy of 1 eV.", "Averaged over polarisations, absorption reaches 1 per μm (10⁴ cm⁻¹) at 1.33 eV, which is 0.25 eV above the band gap of 1.08 eV, and 10 per μm at 1.43 eV. At 589 nm (2.10 eV) it is 32 per μm.", "Some polarisation reaches 1 per μm at 1.30 eV, and at 1.39 eV all of them do, a spread of 0.09 eV. The first polarisation lies at 7° from c and the last nearly perpendicular to the bc plane, 78° apart.", "Up to 8 eV, the mean ε₂, smoothed by 0.1 eV, has peaks of 14 at 1.6 eV, 6.6 at 4.5 eV and 4.7 at 6.1 eV.", "With the ions held, the mean permittivity is 8.40 in the static limit, for a long-wave index of 2.90 and a birefringence of 0.262. At 589 nm the mean refractive index is 2.21 (2.72 at 45° from c, 1.72 along b and 2.21 at 10° from a), with a birefringence of 0.996. That photon's energy lies above the direct gap, so the index there is the real part of a complex one, and can change fast with the wavelength. The mean index rises by 0.0596 from 656 to 486 nm, for an Abbe number of 19.9, which doesn't count, since the crystal absorbs at or near those wavelengths.", "Sunlight (AM1.5G) offers 44.7 mA/cm² above the band gap of 1.08 eV, of which a film 500 nm thick on a mirror, with no reflection at its front, absorbs 34.7 by direct transitions. With only the radiative loss of a perfect absorber with that gap, the film's efficiency would be 24.9%.", "The shift exceeds the gap that it corrects, so the strength of the absorption near the edge is uncertain. In a magnet one shift for all transitions is crude, and those within an ion's own shell, which colour many such crystals, are missing. r²SCAN+U misplaces the f levels of La, so the transitions from or to them are unreliable.", "HSE06 can hold up moments and open a false gap in a compound of a 4d or 5d metal that is really a metal, as many ruthenates and molybdates are.", "The remaining notes are on the crystal's structure and ground state.", "The crystal has moments on Rh, which has no U, and in our tests on such compounds so narrow a gap in r²SCAN+U was typically a seventh of HSE06's.", "The ground state leaves out spin–orbit coupling, which is strong on Rh, and can change or remove the moments, and with them the order and any gap."]}, "run_times": {"this_property": ["HSE06 single point with band energies, 2 runs (20 atoms, 36 k-points, bands at 10 k-points, spin-polarised): 2.3 to 6.1 min each on 16 vCPUs (Intel Xeon).", "PBEsol+U single point, 2 runs (20 atoms, 12 k-points, spin-polarised): 16 to 21 s each on 4 vCPUs (Intel Xeon).", "PBEsol+U search for the lowest filling of the orbitals (20 atoms, 12 k-points, spin-polarised, light settings): 5.5 min on 4 vCPUs (Intel Xeon).", "r²SCAN+U single point with independent-particle optics (20 atoms, 350 k-points, 175-point k-mesh for the optics, 220 bands, k·p interpolation between the k-points, spin-polarised): 4.6 min on 16 vCPUs (Intel Xeon).", "r²SCAN+U single point with independent-particle optics (20 atoms, 350 k-points, 1 k-point for the optics, 92 empty bands, spin-polarised): 4.2 min on 16 vCPUs (Intel Xeon).", "Together these used 5.0 vCPU-hours."]}}